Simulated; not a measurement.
{"formula": "CdIn4P4Se", "space_group": "R3m", "property": "Seebeck coefficient against doping and temperature", "of": {"carriers": "holes"}, "method": {"name": "Boltzmann equation at a constant relaxation time, on r²SCAN's bands with spin–orbit coupling and without rVV10", "program": "The DFT code and BoltzTraP2 26.3.1", "known_error": "In our tests on 18 doped crystals with gaps under 1 eV in r²SCAN, it missed 76 measured coefficients by 24 μV/K in the median, and nine in ten by under 100. Our checks add no k-points between the lines that a note describes, so a value can occasionally be off by several times what they show, above all where many bands cross near an edge, as in a supercell."}, "notes": ["Each mass is that of one parabolic band with as many holes and the same conductivity or Seebeck coefficient.", "The values without an axis are for grains of all orientations side by side.", "While one sign of carrier conducts, the coefficient depends on how the relaxation time changes with energy, and not on its length. The second set of values has scattering in proportion to the density of states, which in doped crystals missed measurements by more, nearly always falling short, and sometimes had the wrong sign.", "Doping only moves the Fermi level in the static crystal's bands, which is crude at 10²¹ per cm³. Phonon drag and polarons are left out, and whether the crystal can be so doped or so heated isn't calculated."], "caution": "Some of these results are doubtful; see the notes after them.", "values": {"net_doping_per_cm3": [1e+18, 1e+19, 1e+20, 1e+21], "seebeck_coefficient_microvolt_per_K": {"300 K": [459, 271, 127, 39], "600 K": [587, 391, 211, 78], "900 K": [595, 458, 268, 113]}, "seebeck_coefficient_with_scattering_by_density_of_states_microvolt_per_K": {"300 K": [368, 184, 75, 13], "600 K": [498, 306, 143, 35], "900 K": [-217, 356, 194, 57]}, "seebeck_coefficient_by_axis_microvolt_per_K": {"a": {"300 K": [458, 269, 123, 35], "600 K": [577, 381, 199, 72], "900 K": [595, 444, 254, 108]}, "c": {"300 K": [498, 315, 210, 50], "600 K": [718, 522, 330, 98], "900 K": [593, 553, 352, 128]}}, "conductivity_over_relaxation_time_1e18_per_ohm_m_s": {"300 K": [0.039, 0.37, 3.1, 30], "600 K": [0.032, 0.32, 3.0, 29], "900 K": [0.032, 0.3, 3.0, 28]}, "conductivity_over_relaxation_time_by_axis_1e18_per_ohm_m_s": {"a": {"300 K": [0.057, 0.54, 4.4, 33], "600 K": [0.045, 0.44, 4.1, 33], "900 K": [0.042, 0.4, 3.8, 32]}, "c": {"300 K": [0.0038, 0.036, 0.37, 22], "600 K": [0.0068, 0.069, 0.84, 21], "900 K": [0.013, 0.11, 1.3, 20]}}, "undoped_seebeck_coefficient_microvolt_per_K": {"600 K": -602, "900 K": -394}, "undoped_seebeck_coefficient_with_scattering_by_density_of_states_microvolt_per_K": {"600 K": -732, "900 K": -479}, "undoped_seebeck_coefficient_by_axis_microvolt_per_K": {"a": {"600 K": -537, "900 K": -356}, "c": {"600 K": -750, "900 K": -481}}, "undoped_conductivity_over_relaxation_time_1e18_per_ohm_m_s": {"600 K": 0.00064, "900 K": 0.02}, "undoped_conductivity_over_relaxation_time_by_axis_1e18_per_ohm_m_s": {"a": {"600 K": 0.00067, "900 K": 0.021}, "c": {"600 K": 0.00058, "900 K": 0.019}}, "undoped_carriers_of_each_sign_per_cm3": {"600 K": 2100000000000000.0, "900 K": 7.4e+16}, "fermi_level_below_the_valence_band_top_eV": {"300 K": [-0.07, -0.01, 0.08, 0.32], "600 K": [-0.21, -0.09, 0.05, 0.31], "900 K": [-0.38, -0.2, 0.0, 0.29]}, "conductivity_mass_in_electron_masses": {"300 K": [0.72, 0.76, 0.92, 0.95], "600 K": [0.88, 0.89, 0.93, 0.97], "900 K": [0.93, 0.93, 0.95, 1.0]}, "seebeck_mass_in_electron_masses": {"300 K": [0.77, 0.81, 1.0, 1.3], "600 K": [1.0, 1.0, 1.1, 1.4], "900 K": [1.2, 1.2, 1.2, 1.4]}, "highest_power_factor_over_relaxation_time_1e10_W_per_m_K2_s": {"300 K": 5.4, "600 K": 18, "900 K": 36}, "doping_at_that_power_factor_per_cm3": {"300 K": 5e+20, "600 K": 6e+20, "900 K": 1e+21}, "seebeck_coefficient_at_that_power_factor_microvolt_per_K": {"300 K": 61, "600 K": 101, "900 K": 113}, "with_a_coefficient_of_at_least_100_microvolt_per_K": {"highest_power_factor_over_relaxation_time_1e10_W_per_m_K2_s": {"300 K": 5.2}, "doping_at_that_power_factor_per_cm3": {"300 K": 2e+20}, "seebeck_coefficient_at_that_power_factor_microvolt_per_K": {"300 K": 101}}, "gap_of_these_bands_eV": 0.88}, "structure": {"cell": {"a": 4.178, "c": 51.618}, "sites": [["Cd", "3a", 0, 0, 0], ["In", "3a", 0, 0, 0.1957], ["In", "3a", 0, 0, 0.3977], ["In", "3a", 0, 0, 0.5945], ["In", "3a", 0, 0, 0.7967], ["P", "3a", 0, 0, 0.0484], ["P", "3a", 0, 0, 0.2455], ["P", "3a", 0, 0, 0.4475], ["P", "3a", 0, 0, 0.8464], ["Se", "3a", 0, 0, 0.645]], "relaxed_in": "r²SCAN+rVV10", "starting_structure": "a calculated one, made by putting other elements into a structure from the Materials Project or the Crystallography Open Database and relaxing it with the learned potential PET-OMat"}, "ground_state": {"method": "r²SCAN+rVV10", "program": "dft", "energy_above_hull_meV_per_atom": 11, "magnetic_order": "none"}, "notes_on_the_results": {"notes": ["The undoped crystal's own electrons and holes change the coefficient by 10 μV/K or more up to 10¹⁸ per cm³ at 900 K, and the second set's often at heavier doping and lower temperature too. Those values hang on the gap, and on giving electrons and holes the same relaxation time. r²SCAN usually makes a gap too narrow. HSE06 gives these bands a gap of 1.24 eV.", "The bands have a gap of 0.88 eV, against a gap of 0.92 eV without spin–orbit coupling.", "The sums count the calculated bands' states within 1.2 eV of the band edges, with BoltzTraP2's limit on the Fermi function's argument (fd._FD_XMAX) set to 60. For the second set, our script finds the mean squared velocity at each energy in bins of 0.005 meV, on up to eight randomly shifted k-meshes.", "BoltzTraP2 interpolated the bands from 662 k-points that symmetry leaves distinct, and misses further points near the edges by about 1 meV. The crystal's lattice planes lie up to 17.2 Å apart, so each k-point near a band edge was put on a line of 16 across the zone, at right angles to those planes. As a check, the sums were repeated with lines of half as many, and with a Fourier series that is smoother from one line to the next, each time with other random shifts. That changes the given tables of Seebeck coefficients and conductivities by 3% or less, with a coefficient's size taken as at least 86 μV/K and at most 500.", "The undoped values hang on the gap, and the coefficient above all on the assumption that electrons and holes have the same relaxation time. At 600 and 900 K they hold only for a perfect crystal, since a real one's defects can outnumber so few carriers. At 300 K so few carriers cross the gap that they aren't given.", "The highest power factor is sought among the dopings of 10¹⁷ to 10²¹ per cm³ that give the coefficient the carriers' own sign, and leave the Fermi level within 0.5 eV of the gap. At 900 K it is still rising at one of those limits. At 300 K its coefficient is under 100 μV/K in size, so the carriers' own conduction of heat would leave a poor thermoelectric.", "The remaining notes are on the crystal's structure and ground state.", "At its size, the gap in r²SCAN+rVV10 is typically 20 to 40% too narrow, by our tests, and can be under half the real one."]}, "run_times": {"this_property": ["r²SCAN single point, 2 runs (10 atoms): 10 s (49 k-points) and 15 s (196 k-points) on 4 vCPUs.", "r²SCAN single point with band energies, 2 runs (10 atoms, 121 k-points): 14 s (bands at 3 k-points) and 24 s (bands at 72 k-points) on 4 vCPUs (AMD EPYC).", "r²SCAN+SOC single point with band energies, 7 runs (10 atoms, 100 k-points): from 15 s (bands at 12 k-points) to 4.4 min (bands at 190 k-points) on 16 vCPUs, summing to 13 min.", "BoltzTraP2, band interpolation and Boltzmann transport, 3 runs (10 atoms, 28 bands): from 56 s (342 irreducible k-points) to 68 s (662 irreducible k-points) on 4 vCPUs (AMD EPYC), summing to 3.1 min.", "Together these used 3.8 vCPU-hours."]}}